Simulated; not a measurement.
{"formula": "BaGe7P12", "space_group": "R-3", "property": "surface energy and band edges", "of": {"face": "(1 0 -1 1)", "termination": "half a plane of Ba, with Ge at 0.54 Å beneath it as cut"}, "method": {"name": "r²SCAN on a slab, with HSE06 for the band edges that are marked so", "program": "dft", "known_error": "In our tests on ten faces, ionisation energies were on average 0.4 eV off in HSE06 and 0.8 in r²SCAN, and up to 1.1 and 1.7 too low (MgO), and seven faces' affinities 0.3 and 0.4 eV off on average, and up to 0.9 and 1.2; the surface energy is untested."}, "notes": ["The band edges given are the crystal's own.", "Broken Ge–P and Ge–Ge bonds may be left dangling, and a face that rebonds can have a far lower energy and other band edges.", "The surface stress is rough: in our test on one face of a metal, it went from 0.8 to 1.9 N/m with the mesh and the thickness.", "The cut leaves half of one plane on each side, and a face that ends in a whole plane can have very different values.", "The cut breaks 9.8 Ba–P (3.54 to 3.74 Å), 3.3 Ge–P (2.33 Å) and 1.6 Ge–Ge (2.45 Å) bonds per nm², for the two new faces together.", "The slab is bare and stoichiometric. A learned potential (PET-OMat) chose its cut and starting positions, from which r²SCAN relaxed it, with its middle held. A reconstruction may have been missed.", "The remaining notes are on the crystal's structure and ground state.", "The gap in r²SCAN is typically 20 to 30% too narrow, by our tests."], "caution": "Some of these results are doubtful; see the notes after them.", "structure": {"cell": {"a": 12.728, "c": 9.342}, "sites": [["Ba", "3a", 0, 0, 0], ["Ge", "3b", 0, 0, 0.5], ["Ge", "18f", 0.0296, 0.4284, 0.0461], ["P", "18f", 0.0047, 0.5701, 0.7062], ["P", "18f", 0.067, 0.8945, 0.6815]], "relaxed_in": "r²SCAN", "starting_structure": "a calculated one from the Open Quantum Materials Database", "slab": {"atoms": 120, "thickness_A": 21.4, "surface_cell": {"a": 7.98, "b": 15.79, "gamma": 103.3}}}, "values": {"surface_energy_J_per_m2": 0.68, "ionisation_energy_eV": 4.53, "electron_affinity_eV": 3.25, "ionisation_energy_hse06_eV": 4.71, "electron_affinity_hse06_eV": 3.1, "work_function_eV": 4.51, "gap_at_face_eV": 0.0, "tensile_surface_stress_averaged_over_directions_N_per_m": 0.8, "outer_atoms_move_out_from_slab_middle_A": {"Ba": -0.66}}, "ground_state": {"method": "r²SCAN", "program": "dft", "energy_above_hull_meV_per_atom": 0, "magnetic_order": "none"}, "notes_on_the_results": {"notes": ["The face has states of its own at the Fermi level. Moments or a larger reconstruction could open a gap and lower the energy.", "HSE06 was run on a mesh that is coarse for a slab with no gap, so its band edges are less sure.", "Another cut of this face gives 0.58 J/m², as the mean of its two sides."]}, "run_times": {"this_property": ["The learned potential PET-OMat, first guess at the structure, which DFT may not use (20 atoms): 8 s on 4 vCPUs (AMD EPYC).", "The learned potential PET-OMat, screening and relaxations of candidate slabs, 3 runs (at most 128 atoms): from 1.7 min (1 face) to 9.1 min (13 faces) on 16 vCPUs, summing to 13 min.", "r²SCAN single point, 26 runs: from 7 s (40 atoms, 4 k-points, cell with vacuum) to 9.2 min (120 atoms, 28 k-points, cell with vacuum) on 16 vCPUs, summing to 51 min.", "r²SCAN single point, 2 runs (20 atoms): 7 s (54 k-points) and 10 s (36 k-points) on 4 vCPUs (AMD EPYC).", "r²SCAN single point, 2 runs (20 atoms): 18 s (36 k-points) and 18 s (72 k-points) on 4 vCPUs (AMD EPYC).", "r²SCAN single point, 3 runs: from 22 s (40 atoms, 9 k-points, cell with vacuum) to 2.4 min (80 atoms, 28 k-points, cell with vacuum) on 16 vCPUs (AMD EPYC), summing to 3.8 min.", "r²SCAN single point (40 atoms, 280 k-points): 6 s on one H100 GPU.", "r²SCAN relaxation in a fixed cell, 3 runs (cell with vacuum): from 29 s (40 atoms, 9 k-points, 7 steps) to 1.9 min (80 atoms, 15 k-points, 5 steps) on 16 vCPUs (AMD EPYC), summing to 3.2 min.", "r²SCAN relaxation in a fixed cell, 12 runs (cell with vacuum): from 53 s (60 atoms, 9 k-points, 8 steps) to 13 min (200 atoms, 8 k-points, 8 steps) on 16 vCPUs, summing to 40 min.", "r²SCAN single point with band energies, 5 runs (cell with vacuum): from 85 s (60 atoms, 12 k-points, bands at 17 k-points) to 17 min (200 atoms, 18 k-points, bands at 10 k-points) on 16 vCPUs (Intel Xeon), summing to 30 min.", "r²SCAN single point with band energies, 2 runs (20 atoms, bands at 1 k-point): 5 s (3×3×3 k-mesh) and 8 s (54 k-points) on 4 vCPUs (AMD EPYC).", "HSE06 single point with band energies (20 atoms, 54 k-points, bands at 3 k-points): 1.7 min on 16 vCPUs (Intel Xeon).", "HSE06 single point, 5 runs (cell with vacuum): from 58 s (40 atoms, 4 k-points) to 18 min (60 atoms, 9 k-points) on 16 vCPUs (Intel Xeon), summing to 44 min.", "HSE06 single point (120 atoms, 6 k-points, cell with vacuum): 14 min on 32 vCPUs (Intel Xeon).", "Together these used 57 vCPU-hours and 6 s of an H100.", "These runs were for 6 cuts of its faces together."]}}